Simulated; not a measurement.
{"fragment": "CH3C(CH)OH", "formula": "C3H5O", "face": "CoSi₂(111)", "about": "Part of a network of reactions for the thermal atomic layer deposition of CoSi2 on itself. The slab was cut from the crystal at rev-vdW-DF2's lattice (a = 5.349 Å), and is 10.7 Å thick, with its lowest 50% of atoms held and Si outermost. In rev-vdW-DF2 it had the lowest surface energy of 18 endings of 9 low-index faces that aren't polar, each in its smallest cell, at chemical potentials midway between those of the film's equilibria with its two neighbouring solids. In rev-vdW-DF2's tests of this slab with Cl, CO and an adatom, a finer k-mesh than the energies' moved an energy of adsorption by up to 0.02 eV (1.6%), a wider cell (where the site was the same) by 0.01 eV (1.2%), and more held layers by 0.09 eV (7.5%), where the percentages are of those energies' mean size.", "method": "Plane-wave PAW DFT. rev-vdW-DF2 made the structures and vibrations, from starts that learned potentials proposed, and r²SCAN+rVV10, optB88-vdW and RPBE are single points on those structures. optB88-vdW is close kin to rev-vdW-DF2, so their agreement shows little, and RPBE has no dispersion, so it binds large fragments too weakly. A star marks what is adsorbed. Each fragment is alone in its cell on a clean face, where a film that grows is crowded and rough. Energies are electronic, with no zero-point energy unless they say so. The slab is Co36Si72, with its lowest 54 atoms held, in a cell of 1.12 nm² by 27.5 Å, with a dipole correction. Its k-mesh is 2×2 shifted for structures and 3×3 shifted for energies, which are extrapolated from a Gaussian smearing of 0.2 eV. Each energy had a search for lower electronic states. rev-vdW-DF2's also tested for a magnet, and the other methods have spin only where it found one. Free molecules and solids were relaxed in rev-vdW-DF2 too, in cells and meshes of their own, and each method has one cutoff for them and the slab. Atoms count as bonded within 1.22 times the sum of their covalent radii plus 0.1 Å, and hollows of different stacking aren't told apart. Wavenumbers are with the slab held still, so by the reduced mass the stretch of a bond to one of its atoms is too low, by up to about half where that atom is much the lighter.", "search": "The learned potential PET-MAD relaxed 112 starts, which were made by docking it at random sites. It then tried 64 changes to the lowest. Another learned potential relaxed 144 more starts. DFT relaxed 4 of the proposed structures.", "known_errors": ["Against 9 binding energies of H, O and small molecules on Ru, Rh and Ir, derived from measurements, the mean absolute error was 0.33 eV (29% of the mean size) in rev-vdW-DF2, 0.49 (43%) in r²SCAN+rVV10, 0.33 (29%) in optB88-vdW and 0.29 (25%) in RPBE. In rev-vdW-DF2, all of them were too strong. RPBE's error is mostly that of NH₃ and two alkanes, which it binds too weakly or not at all. In rev-vdW-DF2, 7 differences between them of over 0.2 eV (0.61 on average) were 25% off, and 100% had the right sign. So rev-vdW-DF2 missed our pass mark (0.2 eV and 25%, with differences under 50% off and 85% right in sign). Trends between faces are barely tested. No measured case had a halogen, a precursor or a large ligand, or was on Mo or a compound.", "A random 75 early fragments were searched again, about three times as hard and from another seed. In rev-vdW-DF2 that found a state over 0.1 eV lower (3% of a mean formation energy) in 6 of them, by at most 0.8 eV. The larger ones among them had had about 50 to 65 starts on PET-MAD, where later ones have 112."], "first_starts_that_became_something_else_on_PET-MAD": {"CH3CCH* + OH*": 5}, "formation_energy_eV": {"reaction": "3 CH4(g) + H2O(g) → CH3C(CH)OH* + 4.5 H2(g)", "rev-vdW-DF2": 2.66, "r²SCAN+rVV10": 2.83, "optB88-vdW": 2.65, "RPBE": 3.79, "range": "1.14 eV, 38% of their mean size (0.18 eV without RPBE)", "signs": "agree"}, "in_rev-vdW-DF2": {"bonded": "C to 1 Co and 1 Si", "bonds_to_the_slab_Å": {"C1–Si(s)": [1.86], "C1–Co(s)": [2.2]}, "own_bonds_Å": {"C1–H2": 1.1, "C1–C3": 1.39, "C3–C4": 1.49, "C4–H5": 1.09, "C4–H6": 1.1, "C4–H7": 1.1, "C3–O8": 1.33, "O8–H9": 1.0}, "bader_charge_e": -0.56, "bader_charges_e": {"C1": -0.79, "H2": 0.04, "C3": 0.6, "C4": 0.03, "H5": 0.03, "H6": 0.04, "H7": 0.05, "O8": -1.1, "H9": 0.54}, "work_function_eV": {"clean": 5.15, "with_it": 4.46}, "d_band_centre_of_the_bonded_atoms_when_clean_eV": -1.26, "largest_move_of_a_slab_atom_Å": 0.19, "wavenumbers_cm-1": "51 59 98 111 171 270 286 496 518 661 690 835 898 993 1007 1112 1231 1346 1380 1409 1414 1486 2951 2998 3005 3059 3180", "poses_and_their_eV_above_it_on_the_structures_mesh": [["C to 1 Co and 1 Si", 0.0], ["C to 1 Co and 1 Si", 0.19]], "structure_Å": "C1 0.00 0.00 1.41; H2 -0.36 1.00 1.69; C3 0.81 -0.58 2.39; C4 1.43 0.18 3.51; H5 1.19 1.25 3.44; H6 1.08 -0.21 4.47; H7 2.52 0.05 3.48; O8 1.09 -1.88 2.44; H9 0.63 -2.37 1.71; Co(s) 1.07 0.29 -0.49; Si(s) -0.95 -0.85 0.05"}, "run_times": ["a search for a fragment's poses with the learned potential PET-MAD (117 atoms): 1,069 s on 16 vCPUs (Intel Xeon).", "relaxations with a learned potential, and not DFT (117 atoms): 24 s on one shared H100.", "rev-vdW-DF2 relaxation of a slab, 5 runs (108 to 117 atoms): 32 to 338 s each on 16 vCPUs (AMD EPYC).", "rev-vdW-DF2 single point on a slab, with a search for lower electronic states, 3 runs (108 to 117 atoms): 19 to 422 s each on 16 vCPUs (AMD EPYC).", "r²SCAN+rVV10 single point on a slab, with a search for lower electronic states, 2 runs (108 to 117 atoms): 115 to 268 s each on 16 vCPUs (AMD EPYC).", "optB88-vdW single point on a slab, with a search for lower electronic states, 2 runs (108 to 117 atoms): 45 to 82 s each on 16 vCPUs (AMD EPYC).", "RPBE single point on a slab, with a search for lower electronic states, 2 runs (108 to 117 atoms): 34 to 61 s each on 16 vCPUs (AMD EPYC).", "rev-vdW-DF2 force constants of an adsorbate by finite differences in the DFT code, 2 runs (117 atoms): 558 to 1,044 s each on 16 vCPUs (AMD EPYC)."]}